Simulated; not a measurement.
{"formula": "TlRe3S4Cl2", "space_group": "P-1", "property": "band gap under pressure", "method": {"name": "r²SCAN+rVV10, from cells of slightly less and more volume with the shape and atoms relaxed, at 0 K", "program": "dft", "known_error": "In our tests of r²SCAN on nine mostly stiff crystals without moments, the gap's dE/d ln V was on average 1.0 eV from the measured one and its dE/dP 7 meV per GPa, though a soft crystal's error per GPa can be many times that."}, "notes": ["The slopes leave out spin–orbit coupling, which can change them.", "The remaining notes are on the crystal's structure and ground state.", "The gap in r²SCAN+rVV10 is typically 20 to 30% too narrow, by our tests."], "values": {"gap_slope_with_pressure_meV_per_GPa": -81.4, "gap_slope_with_log_volume_eV": 1.88, "least_direct_gap_slope_with_log_volume_eV": 1.86, "hydrostatic_bulk_modulus_GPa": 23.0}, "structure": {"cell": {"a": 6.361, "b": 8.745, "c": 16.317, "alpha": 94.76, "beta": 92.77, "gamma": 96.38}, "sites": [["Tl", "2i", 0.0342, 0.4927, 0.3527], ["Tl", "2i", 0.4558, -0.0026, 0.1677], ["Re", "2i", 0.0384, 0.3101, 0.9489], ["Re", "2i", 0.0775, 0.5943, 0.9078], ["Re", "2i", 0.2245, 0.9234, 0.5047], ["Re", "2i", 0.2752, 0.5256, 0.0397], ["Re", "2i", 0.429, 0.1076, 0.4124], ["Re", "2i", 0.4602, 0.1648, 0.5734], ["S", "2i", 0.1467, 0.1962, 0.4903], ["S", "2i", 0.1515, 0.6127, 0.1698], ["S", "2i", 0.2127, 0.8745, 0.3573], ["S", "2i", 0.2211, 0.2646, 0.0753], ["S", "2i", 0.2692, 0.9807, 0.6514], ["S", "2i", 0.2935, 0.7851, -0.0008], ["S", "2i", 0.3433, 0.6756, 0.5188], ["S", "2i", 0.3573, 0.4313, 0.8974], ["Cl", "2i", 0.0783, 0.0651, 0.8786], ["Cl", "2i", 0.1876, 0.7154, 0.7881], ["Cl", "2i", 0.3257, 0.243, 0.2981], ["Cl", "2i", 0.4116, 0.3761, 0.671]], "relaxed_in": "r²SCAN+rVV10", "starting_structure": "a calculated one from the Materials Project"}, "ground_state": {"method": "r²SCAN+rVV10", "program": "dft", "energy_above_hull_meV_per_atom": 0, "band_gap_eV": 1.89, "band_gap_with_spin_orbit_eV": 1.83, "magnetic_order": "none"}, "notes_on_the_results": {"notes": ["With 2% less and more volume (steps of 0.02 in ln V), and the shape and atoms relaxed, the pressure changes by +0.51 and −0.41 GPa, which is a bulk modulus of 23.0 GPa. Each 1% of volume changes a by 0.10%, b by 0.44% and c by 0.48%, and the angles too.", "The r²SCAN+rVV10 gap changes by −36 meV when squeezed and by +39 meV when stretched, so dE/d ln V is 1.88 eV and dE/dP is −81.4 meV per GPa.", "The least direct gap changes by −36 meV when squeezed and by +39 meV when stretched, so its dE/d ln V is 1.86 eV and its dE/dP is −80.9 meV per GPa."]}, "run_times": {"this_property": ["r²SCAN+rVV10 relaxation in a fixed cell, 9 runs (40 atoms, 50 k-points): from 44 s (1 step) to 2.6 min (5 steps) on 16 vCPUs (Intel Xeon), summing to 15 min.", "r²SCAN+rVV10 single point with band energies, 3 runs (40 atoms, 12 k-points): from 33 s (bands at 49 k-points) to 72 s (bands at 48 k-points) on 16 vCPUs (Intel Xeon), summing to 2.5 min.", "Together these used 4.7 vCPU-hours."]}}